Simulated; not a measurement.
{"formula": "RaCo2(PO4)2·H2O", "space_group": "C2", "property": "electric field gradients and quadrupole couplings", "method": {"name": "r²SCAN+U (U = 2.3 eV on Co)", "program": "dft", "known_error": "In our tests on 74 crystals, none a known magnet or with a U, 83 quadrupole couplings lay typically 10% from the measured ones, but small ones can be far off, and in four salts with nearly degenerate d orbitals Fe's Mössbauer splittings were mostly 1.6 to 3 times too large."}, "notes": ["The gradients are for atoms at rest. Vzz is the tensor's principal value of largest size. A coupling is the size of eQVzz/h, for the isotope's tabulated quadrupole moment Q (Stone, IAEA, INDC(NDS)-0833, 2021). A site's number counts its element's sites in the structure's order.", "We haven't compared a gradient at Ra with measurement, so the known error doesn't cover it.", "The gradients are those of the magnetic state, whose order, uneven filling of the orbitals or slight distortion can give a site a gradient or an asymmetry that the structure's symmetry forbids. Where it makes a site's atoms differ, the largest is given. An NQR line leaves out the hyperfine field of that order, which would split it.", "Our tests had no ²H. Where water or a CH₃, NH₃ or NH₄ group turns, a measured coupling is an average, and can be far smaller.", "The values leave out spin–orbit coupling.", "The remaining notes are on the crystal's structure and ground state.", "Nearly all the compounds of Ra from which the hull is built are copies of like elements' compounds, so a missing competing phase is likelier than usual.", "In our tests on oxides, the gap in r²SCAN with a U missed measured ones by 0.5 eV on average, and was about as often too wide as too narrow.", "r²SCAN+U can choose the wrong magnetic order, or give one to a crystal that really has none."], "caution": "Some of these results are doubtful; see the notes after them.", "values": {"sites": {"Ra": {"Vzz_1e21_V_per_m2": 12.1, "asymmetry": 0.85}, "Co": {"Vzz_1e21_V_per_m2": -7.7, "asymmetry": 0.26, "Vzz_axis": "at 79° to its shortest bond (to O)", "isotope": "59Co", "quadrupole_coupling_size_MHz": 78.2, "highest_NQR_line_MHz": 16.6}, "H": {"Vzz_1e21_V_per_m2": 3.88, "asymmetry": 0.07, "isotope": "2H", "quadrupole_coupling_size_MHz": 0.268, "highest_NQR_line_MHz": 0.206}, "P": {"Vzz_1e21_V_per_m2": 1.38, "asymmetry": 0.85}, "O1": {"Vzz_1e21_V_per_m2": -11.9, "asymmetry": 0.87, "isotope": "17O", "quadrupole_coupling_size_MHz": 7.39, "highest_NQR_line_MHz": 2.0}, "O2": {"Vzz_1e21_V_per_m2": 7.81, "asymmetry": 0.38, "isotope": "17O", "quadrupole_coupling_size_MHz": 4.83, "highest_NQR_line_MHz": 1.41}, "O3": {"Vzz_1e21_V_per_m2": 8.85, "asymmetry": 0.2, "isotope": "17O", "quadrupole_coupling_size_MHz": 5.48, "highest_NQR_line_MHz": 1.63}, "O4": {"Vzz_1e21_V_per_m2": 7.51, "asymmetry": 0.71, "isotope": "17O", "quadrupole_coupling_size_MHz": 4.65, "highest_NQR_line_MHz": 1.29}, "O5": {"Vzz_1e21_V_per_m2": 7.25, "asymmetry": 0.39, "isotope": "17O", "quadrupole_coupling_size_MHz": 4.49, "highest_NQR_line_MHz": 1.31}}}, "structure": {"cell": {"a": 9.303, "b": 4.92, "c": 8.474, "beta": 91.71}, "sites": [["Ra", "2a", 0, 0, 0], ["Co", "4c", 0.1685, 0.4391, 0.6445], ["H", "4c", 0.0587, 0.0538, 0.435], ["P", "4c", 0.1538, 0.507, 0.2659], ["O", "2b", 0, 0.1696, 0.5], ["O", "4c", 0.0061, 0.5503, 0.7843], ["O", "4c", 0.1827, 0.2009, 0.2598], ["O", "4c", 0.1824, 0.6331, 0.433], ["O", "4c", 0.2486, 0.1698, 0.8419]], "relaxed_in": "r²SCAN+U (U = 2.3 eV on Co)", "starting_structure": "a guess, made by putting other elements into another crystal's structure, with its cell estimated from like compounds, by learned potentials and a fit to DFT's volumes"}, "ground_state": {"method": "r²SCAN+U", "program": "dft", "energy_above_hull_meV_per_atom": 9, "magnetic_order": "antiferromagnetic"}, "notes_on_the_results": {"notes": ["By Löwdin's projections, Co's d orbitals hold 7.22 electrons, and dxy + dx²−y² − (dxz + dyz)/2 − dz² is −0.31, with z along the axis of Vzz. These counts move charge from anions to cations, so they compare only between sites with like neighbours, and to about 0.03 electron. A positive imbalance makes Vzz more positive, but uneven p orbitals, which aren't counted, often outweigh it.", "Where the asymmetry is near 1, Vzz's sign and axis say little.", "The remaining notes are on the crystal's structure and ground state.", "The electrons with a U may settle in several states, and this is the lowest that a search found in this cell."]}, "run_times": {"this_property": ["r²SCAN+U single point with electric field gradients (32 atoms, 120 k-points, spin-polarised): 3.0 min on 16 vCPUs (Intel Xeon).", "r²SCAN+U single point (32 atoms, 120 k-points, spin-polarised): 3.1 min on 16 vCPUs (Intel Xeon).", "Together these used 98 vCPU-minutes."]}}